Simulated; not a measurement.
{"formula": "YPd3Ge2", "space_group": "C2/m", "property": "relaxed structure and formation energy", "method": {"name": "r²SCAN", "program": "dft", "known_error": "On alloys and other crystals with few anions or none in our tests, it missed measured formation enthalpies by 0.05 eV per atom and volumes by 1.5% on average. Its competing phases and elements may have used any of our builds. Put on one zero, their energies agreed within 0.13 meV per atom in nine of ten, but about one magnetic run in fifty ended in another state."}, "notes": ["A learned potential took the relaxation's first steps, and DFT finished it. No distortion of lower symmetry was looked for, except any that an order of spins or orbitals brings, so the crystal may be unstable against one.", "The hull is built from a list of measured and predicted phases of these elements, in the same method. Most of those were relaxed by a learned potential and then loosely by DFT, which in a few left the potential's cell as it was.", "In our tests the cohesive energies of 22 transition metals missed by 0.4 eV per atom on average, and a compound carries its elements' errors in proportion.", "The states at the Fermi level are averaged over about 0.1 eV.", "A label such as Y1 counts that element's sites, in the structure's order.", "The formation energy is relative to hcp Y (ferromagnetic in r²SCAN, unlike the real metal; the moments lower that metal by about 40 meV per Y atom), fcc Pd (ferromagnetic in r²SCAN, unlike the real metal; the moments lower that metal by about 10 meV per Pd atom) and diamond Ge.", "Our list of phases has no other structure of this formula, so none was compared."], "values": {"formation_energy_eV_per_atom": -0.809, "energy_above_hull_meV_per_atom": 0, "cohesive_energy_eV_per_atom": 4.84, "band_gap_eV": 0.0, "states_at_fermi_level_per_eV_per_atom": 0.45, "unenhanced_sommerfeld_coefficient_mJ_per_K2_per_mol_of_atoms": 1.07, "density_g_per_cm3": 8.74, "volume_Å3_per_atom": 17.52, "magnetic_order": "none", "dimensions_of_bonding": 3, "is_polar": false, "nearest_neighbours_Å": {"Pd–Ge": 2.41, "Y–Pd": 3.06, "Y–Ge": 3.07}, "neighbours": {"Y1": "6 Pd (4 at 3.06 and 2 at 3.14 Å) and 6 Ge (2 at 3.14 and 4 at 3.17 Å)", "Y2": "6 Ge (2 at 3.07, 2 at 3.08 and 2 at 3.22 Å) and 11 Pd at 3.16 to 3.64 Å", "Pd1": "4 Ge (2 at 2.46 and 2 at 2.68 Å), 4 Pd at 2.84 Å and 4 Y at 3.36 Å", "Pd2": "4 Ge (2 at 2.48 and 2 at 2.63 Å), 5 Pd (1 at 2.83, 2 at 2.84 and 2 at 2.94 Å) and 3 Y (1 at 3.14, 1 at 3.16 and 1 at 3.54 Å)", "Pd3": "4 Ge (1 at 2.41, 1 at 2.50 and 2 at 2.60 Å), 5 Pd (1 at 2.83, 2 at 2.90 and 2 at 2.92 Å) and 3 Y (2 at 3.23 and 1 at 3.52 Å)", "Pd4": "4 Ge (1 at 2.47, 1 at 2.48 and 2 at 2.58 Å), 3 Pd (1 at 2.80 and 2 at 2.97 Å) and 2 Y at 3.25 Å", "Pd5": "4 Ge (1 at 2.49, 2 at 2.58 and 1 at 2.72 Å), 5 Pd (1 at 2.80, 2 at 2.92 and 2 at 2.94 Å) and 3 Y (2 at 3.06 and 1 at 3.57 Å)", "Ge1": "6 Pd (1 at 2.48, 1 at 2.50 and 4 at 2.58 Å) and 3 Y (1 at 3.14 and 2 at 3.22 Å)", "Ge2": "7 Pd at 2.41 to 2.63 Å and 2 Y at 3.08 Å", "Ge3": "5 Pd at 2.47 to 2.72 Å, 4 Y (2 at 3.07 and 2 at 3.17 Å) and 1 Ge at 3.14 Å"}, "lowest_mixture_of_other_formulas": [{"formula": "YPd5Ge3", "space_group": "Pnma", "share_of_atoms": 0.75, "formation_energy_eV_per_atom": -0.719, "structure_is_by_analogy": true}, {"formula": "YPdGe", "space_group": "Pmmn", "share_of_atoms": 0.25, "formation_energy_eV_per_atom": -1.053, "structure_is_by_analogy": true}], "energy_above_that_mixture_meV_per_atom": -6}, "structure": {"cell": {"a": 16.598, "b": 4.017, "c": 9.955, "beta": 108.13}, "sites": [["Y", "2a", 0, 0, 0], ["Y", "4i", 0.1539, 0, 0.6958], ["Pd", "2d", 0, 0.5, 0.5], ["Pd", "4i", 0.0405, 0, 0.3297], ["Pd", "4i", 0.2185, 0, 0.3912], ["Pd", "4i", 0.3194, 0, 0.0369], ["Pd", "4i", 0.3803, 0, 0.8042], ["Ge", "4i", 0.1982, 0, 0.1319], ["Ge", "4i", 0.3627, 0, 0.5461], ["Ge", "4i", 0.4603, 0, 0.2174]], "relaxed_in": "r²SCAN", "before_relaxation": {"source": "a calculated one from the Alexandria database", "space_group": "C2/m", "cell": {"a": 16.775, "b": 4.048, "c": 10.003, "beta": 108.3}, "sites": [["Y", "2a", 0, 0, 0], ["Y", "4i", 0.1539, 0, 0.6963], ["Pd", "2d", 0, 0.5, 0.5], ["Pd", "4i", 0.0403, 0, 0.3303], ["Pd", "4i", 0.2183, 0, 0.3914], ["Pd", "4i", 0.319, 0, 0.0372], ["Pd", "4i", 0.381, 0, 0.8048], ["Ge", "4i", 0.1974, 0, 0.1308], ["Ge", "4i", 0.363, 0, 0.5454], ["Ge", "4i", 0.4601, 0, 0.2163]]}}, "notes_on_the_results": {"notes": ["The relaxed crystal is itself among the listed phases, one from Alexandria.", "No lower state came from starting with parallel or opposed spins."]}, "run_times": {"relaxation_and_ground_state": ["The learned potential PET-MAD, first guess at the structure, which DFT may not use (18 atoms): 10 s on 4 vCPUs (Intel Xeon).", "r²SCAN single point, 9 runs: from 29 s (18 atoms, 120 k-points, light settings) to 2.0 min (36 atoms, 60 k-points, spin-polarised, light settings) on 4 vCPUs, summing to 10 min.", "r²SCAN single point, 3 runs (18 atoms): from 11 s (108 k-points, light settings) to 18 s (288 k-points) on 16 vCPUs, summing to 41 s.", "r²SCAN relaxation (18 atoms, 144 k-points, 6 steps): 2.0 min on 4 vCPUs (Intel Xeon 6975P-C).", "r²SCAN single point with band energies (18 atoms, 144 k-points, bands at 225 k-points): 62 s on 4 vCPUs (AMD EPYC 9R45).", "Together these used 65 vCPU-minutes."]}}